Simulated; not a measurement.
{"subject": "Diffusion of one W adatom on one layer of pseudomorphic Cu on W(110)", "series": ["Adatoms on one layer of pseudomorphic Cu on W(110), in which the adatom changes", "W adatoms on W(110), with a pseudomorphic cap beneath them, in which the cap changes"], "substrate": "The cell has Cu₁₆W₄₈ and one adatom, in 10.95 × 10.95 Å at 109°, and is 22.2 Å high. It was cut from the bcc crystal (a = 3.162 Å in r²SCAN+rVV10), with close-packed rows along x, and its lowest 32 atoms are held. The added element's arrangement is a chosen model, begun on the sites that continue the metal's own stacking, and wasn't compared with others, such as mixed, clustered or misfitted ones. The clean slab was relaxed in each semilocal method, also from one random shake, which found nothing lower by over 0.02 eV. No other reconstruction was tried, whatever the real face does.", "method": {"r²SCAN+rVV10": "Plane-wave PAW in the DFT code, with a cutoff of 450 eV (the middle of a smooth one), 3 × 3 k-points centred on Γ, Gaussian smearing of 0.15 eV extrapolated to zero, and a dipole correction. Spin is collinear, with a free moment. Each site and saddle is converged to 0.03 eV/Å on DFT's own forces, and each saddle's DFT curvature along its path is negative or nearly zero, unless a doubt says otherwise. Forces had an SCF tolerance of 1e-6 eV an atom, which is looser than the default. Each energy had the default, and the program's search for lower electronic states.", "PBEsol": "Converged in the same way at its own lattice constant (-0.2%), with a cutoff of 420 eV. Its points began at r²SCAN+rVV10's, and it had no search of its own for other sites or paths.", "RPBE": "Converged in the same way at its own lattice constant (+1.1%), with a cutoff of 420 eV. Its points began at r²SCAN+rVV10's, and it had no search of its own for other sites or paths.", "search": "The learned potential PET-MAD-S v1.6.0, corrected to this case's 8 r²SCAN+rVV10 points, proposed the structures. From 6 unlike places it found 0 sites and traced 0 paths between sites. Exchange with the surface's atoms isn't covered. Every energy here is DFT's, but which sites a saddle joins, and the stability of each point in other directions, rest on that corrected potential.", "left_out": "The energies have no zero-point or thermal part, and no spin–orbit coupling. The cell is neutral, and the surface has no defects but those named."}, "known_errors": ["No measurement on a strained, capped, alloyed or partly covered metal was compared. Against 87 measured barriers on flat faces, mostly of metals, r²SCAN+rVV10's median error is 26% (0.08 eV), more often too high than too low, which misses our mark of 20%. Between cases that share an adatom or a substrate and differ by over 0.1 eV, it has the right order in 169 of 186 pairs, with a mean error of 47% of the mean difference. The measurements have errors too, and those of different laboratories sometimes differ severalfold. On the 67 that all three have, the median errors are 25% in r²SCAN+rVV10, 26% in PBEsol and 19% in RPBE.", "Against 26 measured adsorption energies of metal atoms, nearly all on metals, r²SCAN+rVV10's median error is 26% (0.53 eV; always guessing the measured median gives 15%), and it binds too strongly in 21. That misses our mark of 10%.", "A harder search from other starts, begun on another potential, was made for 24 random cases of this sort. It changed none of 31 barriers by over 0.03 eV, and 2 more had a value in only one of the searches. Rearranged structures are only met by chance, and it met one over 0.1 eV below the usual search's lowest in 1 of those cases. In one its lowest site was 1.6 eV (20%) higher.", "In 15 random cases on flat metals, two more layers with a finer k-mesh and more vacuum changed barriers by a mean of 0.01 eV (2% of their mean size) and at most 0.03 eV, and adsorption energies by a mean of 0.04 eV (1% or less of their mean size) and at most 0.14 eV. In 1 case the larger cell gave no barrier. In one more the two cells' lowest sites were unlike structures, 2.8 eV apart.", "In 11 random cases on flat metals, a wider cell changed barriers by a mean of 0.01 eV (3% of their mean size) and at most 0.07 eV, and adsorption energies by a mean of 0.04 eV (1% of their mean size) and at most 0.11 eV. In one more the two cells' lowest sites were unlike structures, 1.1 eV apart."], "meanings": "An adsorption energy is from the clean slab and the free atom, and is negative where the atom binds. A barrier for hopping is the highest saddle on the lowest route that was found from the adatom's lowest site to a copy of it, less that site's energy. A structure counts as rearranged, and not as a site, if an atom of the slab has left its place, or if the adatom lies over 2 Å below where it would touch the slab from above (by covalent radii).", "energies_eV": {"adsorption energy in the rearranged structure": {"r²SCAN+rVV10": -7.35, "PBEsol": -8.186, "RPBE": -6.776}}, "not_found": ["r²SCAN+rVV10 has no barrier for hopping in the easiest direction, as the starts that were followed sank or reacted on the learned potential. That is no proof that DFT has no site on the surface."], "agreement_between_methods": ["They agree on the sign of each energy that more than one of them gives."], "sites_and_saddles_in_r²SCAN+rVV10": {"rearranged structure": {"nearest_neighbours_A": "2 W at 2.55, 1 Cu at 2.62, 1 W at 2.72, 1 Cu at 2.78", "height_over_the_clean_slab's_outermost_atom_A": 0.03, "most_displaced_atom_of_the_slab": "Cu, by 2.93 Å, with its neighbours 2 Cu at 2.35, 1 Cu at 2.54, 1 W at 2.62 Å", "adatom's_Bader_charge_e": 0.14, "adatom's_Hirshfeld_moment_muB": 0.0, "change_in_the_work_function_eV": -0.05, "atoms_around_the_adatom_A": "W 0.00 0.00 0.00; W -0.60 -1.48 -1.99; W 1.20 1.05 -1.99; Cu -1.73 1.23 1.54; W -1.54 1.09 -1.96; Cu -0.67 2.70 0.05; Cu -2.76 -0.27 0.05; Cu 1.12 -2.61 -0.02; Cu 2.84 -0.19 -0.02; Cu -1.62 -2.67 0.00; Cu 1.98 2.42 0.00; W 2.13 -1.50 -2.04; Cu -3.40 2.40 0.02"}}, "clean_surface": {"work_function_eV": {"r²SCAN+rVV10": 4.49, "PBEsol": 4.53, "RPBE": 4.23}, "top_layer's_d_band_centre_from_the_Fermi_level_eV": {"r²SCAN+rVV10": {"Cu": -2.51}}}, "free_atom": {"moment_muB": {"r²SCAN+rVV10": 6.0, "PBEsol": 6.0, "RPBE": 6.0}, "note": "Each is that method's lowest state, while the real atom has 4 unpaired electrons (by ASE's table)."}, "run_times": ["r²SCAN+rVV10 relaxation of a bulk metal in the DFT code (1 atoms): 9 s on 8 vCPUs (AMD EPYC).", "r²SCAN+rVV10 relaxation of a clean slab (64 atoms): 392 s on 16 vCPUs (AMD EPYC).", "search for sites and paths on the learned potential PET-MAD-S v1.6.0 (65 atoms): 58 s on 8 vCPUs (Intel Xeon).", "r²SCAN+rVV10 single points that steer the search in the DFT code, 3 runs (65 atoms): 139 to 300 s each on 16 vCPUs (Intel Xeon, Intel Xeon 6975P-C).", "search for sites and paths on the learned potential PET-MAD-S v1.6.0, corrected to the DFT points so far, 2 runs (65 atoms): 108 to 158 s each on 8 vCPUs (Intel Xeon).", "r²SCAN+rVV10 points that settle a minimum, and its search for lower states, in the DFT code (65 atoms): 2,377 s on 16 vCPUs (Intel Xeon).", "r²SCAN+rVV10 single point of a clean slab, with the search for lower states, in the DFT code (64 atoms): 728 s on 16 vCPUs (Intel Xeon).", "r²SCAN+rVV10 states of a free atom in the DFT code (1 atoms): 31 s on 8 vCPUs (AMD EPYC).", "PBEsol relaxation of a bulk metal in the DFT code (1 atoms): 8 s on 8 vCPUs (AMD EPYC).", "PBEsol relaxation of a clean slab, 2 runs (64 atoms): 21 to 211 s each on 16 vCPUs (AMD EPYC).", "PBEsol single point of a clean slab, with the search for lower states, in the DFT code (64 atoms): 286 s on 16 vCPUs (Intel Xeon).", "PBEsol states of a free atom in the DFT code (1 atoms): 13 s on 8 vCPUs (AMD EPYC).", "PBEsol points that settle a minimum, and its search for lower states, in the DFT code (65 atoms): 733 s on 16 vCPUs (Intel Xeon).", "RPBE relaxation of a bulk metal in the DFT code (1 atoms): 7 s on 8 vCPUs (AMD EPYC).", "RPBE relaxation of a clean slab, 2 runs (64 atoms): 25 to 225 s each on 16 vCPUs (AMD EPYC).", "RPBE single point of a clean slab, with the search for lower states, in the DFT code (64 atoms): 258 s on 16 vCPUs (AMD EPYC).", "RPBE states of a free atom in the DFT code (1 atoms): 13 s on 8 vCPUs (AMD EPYC).", "RPBE points that settle a minimum, and its search for lower states, in the DFT code (65 atoms): 916 s on 16 vCPUs (Intel Xeon)."]}